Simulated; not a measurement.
{"formula": "TaSbO4", "space_group": "P-1", "property": "refractive index and optical absorption", "method": {"name": "r²SCAN by independent particles, moved to HSE06's gap, without excitons, local fields, phonons or spin–orbit coupling", "program": "dft", "known_error": "In our tests on 54 crystals with direct gaps over 1.2 eV, it missed the refractive index measured below the gap by 3% on average, while Abbe numbers were about a quarter too high, and absorption near the edge was often only half the measured."}, "notes": ["If p, d or f levels of Sb form a band edge, spin–orbit coupling mixes them, which can brighten a weak or forbidden transition, though not one that parity forbids, and can shrink the spread between polarisations.", "The onsets share the error of HSE06's gap. In our tests on 25 oxides of early transition metals to which it gave 2 to 4 eV, HSE06 missed the measured gap, mostly an edge of absorption, by 0.4 eV on average, and was usually too wide.", "Coordinates of k are in the reciprocal axes of the conventional cell.", "The remaining notes are on the crystal's structure and ground state.", "In a wide-gap oxide of Ti, V, Nb, Ta, Mo or W, the gap in r²SCAN is typically 0 to 15% below the measured edge of absorption, by our tests."], "caution": "Some of these results are doubtful; see the notes after them.", "values": {"refractive_index_at_long_wavelengths": 2.23, "electronic_permittivity": 4.96, "refractive_index_at_589_nm": 2.31, "refractive_index_at_589_nm_by_polarisation": {"at 22° from b": 2.24, "at 31° from c": 2.31, "at 32° from a": 2.37}, "birefringence_at_long_wavelengths": 0.12, "birefringence_at_589_nm": 0.137, "abbe_number": 21, "onset_of_direct_absorption_at_1_per_μm_eV": 3.87, "onset_above_band_gap_eV": 0.09, "onset_of_direct_absorption_at_10_per_μm_eV": 4.21, "direct_absorption_at_589_nm_per_μm": 0, "efficiency_of_an_ideal_solar_cell_0.5_μm_thick_by_direct_absorption_percent": 0.1}, "measured": ["Measured on SbTaO4 (stibiotantalite, Pna21): refractive index 2.452 (at 589 nm, greatest principal value).", "Measured on SbTaO4 (stibiotantalite, Pna21): refractive index 2.383 (at 589 nm, middle principal value).", "Measured on SbTaO4 (stibiotantalite, Pna21): size of the birefringence 0.08 (single crystal, at 589 nm)."], "structure": {"cell": {"a": 5.707, "b": 7.686, "c": 7.833, "alpha": 103.25, "beta": 90.13, "gamma": 95.99}, "sites": [["Ta", "2i", 0.2274, 0.3414, 0.1964], ["Ta", "2i", 0.2268, 0.328, 0.6893], ["Sb", "2i", 0.187, 0.8866, 0.1288], ["Sb", "2i", 0.2949, 0.8542, 0.6269], ["O", "2i", 0.0281, 0.9048, 0.818], ["O", "2i", 0.0696, 0.8396, 0.3566], ["O", "2i", 0.0444, 0.533, 0.7702], ["O", "2i", 0.1775, 0.2763, 0.945], ["O", "2i", 0.2365, 0.354, 0.4595], ["O", "2i", 0.3986, 0.1095, 0.6427], ["O", "2i", 0.4259, 0.1324, 0.193], ["O", "2i", 0.4745, 0.5239, 0.217]], "relaxed_in": "r²SCAN", "starting_structure": "a guess, made by putting other elements into another crystal's structure, and relaxing or resizing it with learned potentials"}, "ground_state": {"method": "r²SCAN", "program": "dft", "energy_above_hull_meV_per_atom": 46, "magnetic_order": "none"}, "notes_on_the_results": {"notes": ["Every transition is moved up by 0.76 eV, which makes the least direct gap 3.80 eV, as in HSE06. That is also its band gap, to within 0.02 eV.", "The transition across r²SCAN's least direct gap, at a point near k = (−0.07, 0.02, 0.03), is weak: its Kane energy 2|p|²/m is 0.08 eV, as a mean over polarisations. The first transition at that point whose mean Kane energy is 1 eV or more lies 1.50 eV higher.", "Some polarisation reaches 1 per μm at 3.85 eV, and at 4.05 eV all of them do, a spread of 0.20 eV. The first polarisation lies at 27° from b and the last at 55° from b, 80° apart.", "Up to 11 eV, the mean ε₂, smoothed by 0.1 eV, has a peak of 8.0 at 6.9 eV.", "Spin–orbit coupling, which is left out, narrows the least direct gap by 0.09 eV, and may move the onsets by as much.", "The remaining notes are on the crystal's structure and ground state.", "The crystal lies 46 meV per atom above another structure of this formula, one from the Materials Project in space group Pnna."]}, "run_times": {"this_property": ["HSE06 single point with band energies (24 atoms, 18 k-points, bands at 11 k-points): 45 s on 16 vCPUs (Intel Xeon).", "r²SCAN single point with independent-particle optics (24 atoms, 54 k-points, 196 bands, k·p interpolation between the k-points): 75 s on 16 vCPUs (Intel Xeon).", "r²SCAN single point with independent-particle optics (24 atoms, 54 k-points, 1 k-point for the optics, 58 empty bands): 30 s on 16 vCPUs (Intel Xeon).", "Together these used 40 vCPU-minutes."]}}